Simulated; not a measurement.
{"formula": "Cs2CuAuI6", "space_group": "I4/mmm", "property": "band gap under pressure", "method": {"name": "r²SCAN+rVV10, from cells of slightly less and more volume with the shape and atoms relaxed, at 0 K", "program": "dft", "known_error": "In our tests of r²SCAN on nine mostly stiff crystals without moments, the gap's dE/d ln V was on average 1.0 eV from the measured one and its dE/dP 7 meV per GPa, though a soft crystal's error per GPa can be many times that."}, "notes": ["The slopes leave out spin–orbit coupling, which can change them.", "The remaining notes are on the crystal's structure and ground state.", "r²SCAN+rVV10 puts Cu's and Ag's filled d levels too high, so such a compound's gap is typically 1 to 2 eV too narrow, and can close."], "structure": {"cell": {"a": 8.124, "c": 11.828}, "sites": [["Cs", "4d", 0, 0.5, 0.25], ["Cu", "2a", 0, 0, 0], ["Au", "2b", 0, 0, 0.5], ["I", "4e", 0, 0, 0.2093], ["I", "8h", 0.2663, 0.2663, 0]], "relaxed_in": "r²SCAN+rVV10", "starting_structure": "a calculated one, made by putting other elements into a structure from the Materials Project or the Crystallography Open Database and relaxing it with the learned potential PET-OMat"}, "values": {"gap_slope_with_pressure_meV_per_GPa": -191, "gap_slope_with_log_volume_eV": 2.96, "least_direct_gap_slope_with_log_volume_eV": 2.71, "hydrostatic_bulk_modulus_GPa": 15.5}, "ground_state": {"method": "r²SCAN+rVV10", "program": "dft", "energy_above_hull_meV_per_atom": 0, "band_gap_eV": 0.65, "band_gap_with_spin_orbit_eV": 0.61, "magnetic_order": "none"}, "notes_on_the_results": {"notes": ["With 2% less and more volume (steps of 0.02 in ln V), and the shape and atoms relaxed, the pressure changes by +0.33 and −0.29 GPa, which is a bulk modulus of 15.5 GPa. Each 1% of volume changes a by 0.32% and c by 0.35%.", "The r²SCAN+rVV10 gap changes by −61 meV when squeezed and by +58 meV when stretched, so dE/d ln V is 2.96 eV and dE/dP is −190.5 meV per GPa.", "The least direct gap changes by −55 meV when squeezed and by +53 meV when stretched, so its dE/d ln V is 2.71 eV and its dE/dP is −174.2 meV per GPa."]}, "run_times": {"this_property": ["r²SCAN+rVV10 relaxation in a fixed cell, 5 runs (10 atoms, 5×5×5 k-mesh): from 4 s (1 step) to 17 s (4 steps) on 16 vCPUs, summing to 39 s.", "r²SCAN+rVV10 single point with band energies, 3 runs (10 atoms, 75 k-points, bands at 34 k-points): 5 to 10 s each on 16 vCPUs, summing to 22 s.", "Together these used 16 vCPU-minutes."]}}